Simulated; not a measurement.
{"formula": "Zr2NiRuBi2", "space_group": "I-42d", "property": "quasiparticle band gap", "method": {"name": "G₀W₀ from r²SCAN with the DFT code's correction for the incomplete basis, without phonons or spin–orbit coupling, but for the values that name the coupling", "program": "The DFT code, with the basis correction from", "known_error": "In our tests on 9 compounds of Fe, Co or Ni, G₀W₀ from r²SCAN with the basis correction and the self-energy's diagonal alone missed 9 measured band gaps by 0.3 eV on average (by 35% in the median) and by 0.4 at worst, and was too wide in 8 and too narrow in 1. Spin–orbit coupling was included in 7 of those tests. In our tests on nine simple compounds of Tl, Pb or Bi, with an extrapolated basis, G₀W₀ from r²SCAN was 0.3 eV too wide on average with spin–orbit coupling."}, "notes": ["If the gap lies between d levels of Ni, it is among the least sure in GW, and can change by over 0.5 eV with the functional that GW starts from.", "For the gap with spin–orbit coupling, each band edge is moved as the coupling moves it in r²SCAN.", "Coordinates of k are in the reciprocal axes of the conventional cell."], "values": {"band_gap_eV": 0.67, "gap_type": "indirect", "valence_top_at": "Γ", "conduction_bottom_at": "near k = (0, 0, 0.78)", "least_direct_gap_eV": 0.92, "least_direct_gap_at": "Γ", "numerical_error_eV": 0.25, "quasiparticle_weight_at_valence_top": 0.76, "quasiparticle_weight_at_conduction_bottom": 0.73, "gap_between_the_same_states_in_r²SCAN_eV": 0.54, "gap_between_the_same_states_with_bare_exchange_eV": 3.2, "band_gap_with_spin_orbit_eV": 0.66, "least_direct_gap_with_spin_orbit_eV": 0.9}, "structure": {"cell": {"a": 6.333, "c": 12.638}, "sites": [["Zr", "8d", 0.2538, 0.25, 0.125], ["Ni", "4a", 0, 0, 0], ["Ru", "4b", 0, 0, 0.5], ["Bi", "8d", 0.7592, 0.25, 0.125]], "relaxed_in": "r²SCAN", "starting_structure": "a calculated one from the Open Quantum Materials Database"}, "ground_state": {"method": "r²SCAN", "program": "dft", "energy_above_hull_meV_per_atom": 0, "band_gap_eV": 0.54, "band_gap_with_spin_orbit_eV": 0.53, "magnetic_order": "none"}, "notes_on_the_results": {"notes": ["On 64 k-points, with the screening and the empty bands cut off at 100 eV, G₀W₀'s gap is an unconverged 0.90 eV between the final edge states. Extrapolating the mesh, from 32 and 64 points, changes that by 0.00 eV. The DFT code's own correction for the incomplete basis, taken from two further runs on that finer mesh, one without it and one with it and with the program's own choice of bands and screening cutoff, changes it by −0.23 eV. An edge lies between the mesh's points, where the correction is interpolated. The numerical error is about ±0.25 eV, mostly from the basis. The basis's share of that error isn't measured for this crystal, but is taken as 40% of the correction, and at least 0.25 eV.", "The compact d levels of Ni and Ru converge very slowly with the basis in GW, so where they form a band edge, the gap rests on the DFT code's correction for that basis, and may be off by a few tenths of an eV. Its accuracy isn't established for Ru, where the error may be larger.", "Spin–orbit coupling changes r²SCAN's gap by under 0.02 eV.", "With the coupling, r²SCAN's least direct gap is 0.78 eV. Its bands are taken not to be inverted, since the states on the gap's two sides don't exchange their weights on the elements.", "As is usual, this G₀W₀ takes only the self-energy's diagonal, and linearises the quasiparticle equation. The weights Z are from the runs without the basis correction.", "The DFT code gives the quasiparticle levels and their correction for the basis, and our own scripts extrapolate them in k-points and interpolate them onto a denser mesh of k-points."]}, "run_times": {"this_property": ["G₀W₀@r²SCAN quasiparticle energies with their ground state, 2 runs (12 atoms, 664 bands, 100 eV screening cutoff): 23 s (32 k-points) and 64 s (4×4×4 k-mesh) on 16 vCPUs (AMD EPYC).", "r²SCAN single point with band energies, 3 runs (12 atoms): from 19 s (5×5×5 k-mesh, bands at 3 k-points) to 22 s (5×5×5 k-mesh, bands at 8 k-points) on 4 vCPUs (Intel Xeon), summing to 60 s.", "G₀W₀@r²SCAN quasiparticle energies without the basis correction, with their ground state (12 atoms, 4×4×4 k-mesh, 664 bands, 100 eV screening cutoff): 73 s on 16 vCPUs (Intel Xeon).", "G₀W₀@r²SCAN quasiparticle energies with the basis correction, with their ground state (12 atoms, 4×4×4 k-mesh, 436 bands, 100 eV screening cutoff): 76 s on 16 vCPUs (Intel Xeon).", "r²SCAN+SOC single point with band energies, 2 runs (12 atoms, 75 k-points): 20 s (bands at 9 k-points) and 36 s (with a search for the band edges over many further k-points) on 16 vCPUs.", "Together these used 82 vCPU-minutes."]}}